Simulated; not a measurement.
{"formula": "Mg2RhPd9", "space_group": "P4/mmm", "property": "orbital make-up of the electronic states", "method": {"name": "r²SCAN, with Löwdin's projections of the states", "program": "our DFT code", "known_error": "In our tests on 61 crystals, our DFT code and VASP agreed within 0.05 eV on a centre and 1 point on a share nine times in ten, but another choice of orbitals often changes a share by 10 to 60% of itself, and typically moves a centre by 0.1 eV, or by 0.3 for an early metal's d and 0.7 for a metal's p."}, "notes": ["Our DFT code projects the states on free atoms' orbitals, made orthogonal by Löwdin's method, and our own script averages over energy, so counts and shares are approximate.", "A shell's centre is the mean energy of the middle 80% of its filled states, over all its element's atoms, and its marks are the means around their 10% and 90% points. Its count includes its share of the bonds, so a formally empty shell has one too.", "Energies are from the Fermi level, and states are counted down to −12 eV. A shell may have gaps between its marks, so its centre is a mean and needn't be a level. Weight in a distant band can pull a mark far out, and the centre too.", "Densities of states are of both spins, and are converged to about 5%, except beside narrow peaks and in dips. Those at the Fermi level are averaged over about 0.1 eV, so beside a steep edge they take in its tail.", "The rest of the states lies in shells that aren't named, such as most elements' outer s, or in no orbital, as between the atoms. Most metals' empty p shells aren't projected on, so their neighbours' counts and shares take in part of that weight.", "The remaining notes are on the crystal's structure and ground state.", "r²SCAN can give a metal moments that are too large, or that the real one lacks, and can choose the wrong order."], "caution": "The crystal's structure or ground state is in some doubt; see the notes after the results.", "structure": {"cell": {"a": 3.903, "c": 11.817}, "sites": [["Mg", "2g", 0, 0, 0.334], ["Rh", "1a", 0, 0, 0], ["Pd", "1c", 0.5, 0.5, 0], ["Pd", "2e", 0, 0.5, 0.5], ["Pd", "2h", 0.5, 0.5, 0.3318], ["Pd", "4i", 0, 0.5, 0.164]], "relaxed_in": "r²SCAN", "starting_structure": "a calculated one from the Alexandria database"}, "values": {"filled_shells": {"Rh 4d": {"electrons_per_atom": 8.2, "centre_eV": -2.37, "lower_mark_eV": -4.8, "upper_mark_eV": -0.4}, "Pd 4d": {"electrons_per_atom": 9.4, "centre_eV": -2.63, "lower_mark_eV": -4.5, "upper_mark_eV": -0.7}}, "states_at_the_fermi_level_per_eV_per_atom": 1.03, "mean_states_per_eV_per_atom_in_ranges_from_the_fermi_level": {"−1.5 to 0 eV": 1.45, "−0.3 to 0 eV": 1.22, "0 to 0.3 eV": 0.7, "0 to 1.5 eV": 0.42}, "shares_at_the_fermi_level_percent": {"Pd 4d": 77, "Rh 4d": 14, "the rest": 9}, "states_at_the_fermi_level_per_eV_per_atom_of_its_element": {"Rh 4d": 1.67, "Pd 4d": 1.06}}, "ground_state": {"method": "r²SCAN", "program": "our DFT code", "energy_above_hull_meV_per_atom": 38, "magnetic_order": "antiferromagnetic", "kind_of_order_is_decided_in_this_method": false}, "notes_on_the_results": {"notes": ["Within 1.5 eV of the Fermi level the density of states, per eV and atom and averaged over about 0.1 eV, is highest (2.26) at the lower end of that range. Within 1.5 eV of the Fermi level it is lowest (0.22) at the upper end of that range.", "The remaining notes are on the crystal's structure and ground state.", "The magnetic order is undecided, since the lowest states are too close to rank with confidence.", "The ground state leaves out spin–orbit coupling, which is strong on Rh, and can change or remove the moments, and with them the order and any gap."]}, "run_times": {"this_property": ["Our DFT code, r²SCAN single point with density of states (24 atoms, 243 k-points, 867-point k-mesh for the density of states, spin-polarised): 2.4 min on 16 vCPUs (Intel Xeon)."]}}